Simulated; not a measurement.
{"formula": "BaPb8As6", "space_group": "R-3", "property": "Bader charges", "method": {"name": "r²SCAN+rVV10, with Bader's analysis of the density", "program": "our DFT code", "known_error": "In our tests on over 100 crystals, our DFT code's and VASP's mean charges of an element differed by 0.01 e in the median, and by about 0.3 e at most, in perchlorates, where our DFT code's match a calculation with all the electrons."}, "notes": ["Sites are numbered by element in the order of the structure's list, and are given only where an element's atoms differ by 0.05 e or more.", "A Bader charge is not an oxidation state: in a salt it's usually smaller, and in an alloy it also counts how the atoms share the space.", "Our own script averages the atoms' charges, and gives any maximum of the density on a bond between two like atoms of a non-metal or metalloid to those atoms.", "Electrons between the atoms, as in an electride, count as an atom's unless the density has a maximum there.", "The values leave out spin–orbit coupling."], "caution": "The crystal's structure or ground state is in some doubt; see the notes after the results.", "structure": {"cell": {"a": 7.343, "c": 29.228}, "sites": [["Ba", "3a", 0, 0, 0], ["Pb", "6c", 0, 0, 0.3335], ["Pb", "18f", 0.0021, 0.3266, 0.1171], ["As", "18f", 0.0026, 0.3488, 0.9334]], "relaxed_in": "r²SCAN+rVV10", "starting_structure": "a calculated one from the Alexandria database"}, "values": {"mean_charges_e": {"Ba": 1.3, "Pb": 0.52, "As": -0.91}, "charges_of_unlike_sites_e": {"Pb1": 0.71, "Pb2": 0.46}, "mean_basin_volumes_Å3": {"Ba": 26.6, "Pb": 31.2, "As": 29.8}}, "ground_state": {"method": "r²SCAN+rVV10", "program": "our DFT code", "energy_above_hull_meV_per_atom": 16, "magnetic_order": "none"}, "notes_on_the_results": {"notes": ["The remaining notes are on the crystal's structure and ground state.", "The ground state's bands, in r²SCAN+rVV10, touch or overlap only slightly, and that functional can close a real gap.", "Spin–orbit coupling takes the ground state's density of states at the Fermi level from 0.03 to 0.09 per eV per atom."]}, "run_times": {"this_property": ["Our DFT code, r²SCAN+rVV10 single point with Bader charges (15 atoms, 81 k-points): 16 s on 16 vCPUs (Intel Xeon)."]}}